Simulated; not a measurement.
{"formula": "PdIrTe4", "space_group": "P2/m", "property": "Mössbauer parameters", "of": {"nucleus": "193Ir"}, "method": {"name": "r²SCAN+rVV10", "program": "dft", "known_error": "These runs use's own PAW data, which differ from the ground state's."}, "notes": ["Spin–orbit coupling is left out, which can move the gradients at and beside Ir and Te. In our tests it moved some heavy elements' by next to nothing, and Bi's in Bi₂Se₃ by over half."], "structure": {"cell": {"a": 5.288, "b": 4.011, "c": 6.95, "beta": 91.17}, "sites": [["Pd", "1a", 0, 0, 0], ["Ir", "1f", 0, 0.5, 0.5], ["Te", "2m", 0.2611, 0, 0.3502], ["Te", "2n", 0.2495, 0.5, 0.8333]], "relaxed_in": "r²SCAN+rVV10", "starting_structure": "a guess, made by putting other elements into another crystal's structure, and relaxing or resizing it with learned potentials"}, "values": {"sites": {"Ir": {"isomer_shift_mm_per_s": -0.53, "quadrupole_splitting_mm_per_s": 1.48, "Vzz_1e21_V_per_m2": 9.55, "asymmetry": 0.17, "Vzz_axis": "at 71° to its shortest bond (to Te)"}}}, "ground_state": {"method": "r²SCAN+rVV10", "program": "dft", "energy_above_hull_meV_per_atom": 1, "magnetic_order": "none"}, "notes_on_the_results": {"notes": ["The parameters are for atoms at rest. Velocities are for the γ ray of 73 keV. The splitting has the sign of eQVzz, for the ground level's tabulated quadrupole moment Q of +751 mb (Stone, IAEA, INDC(NDS)-0833, 2021).", "By Löwdin's projections in the DFT code, Ir's d orbitals hold 8.13 electrons, and dxy + dx²−y² − (dxz + dyz)/2 − dz² is −0.01, with z along the axis of Vzz. These counts move charge from anions to cations, so they compare only between sites with like neighbours, and to about 0.03 electron. A positive imbalance makes Vzz more positive, but uneven p orbitals, which aren't counted, often outweigh it.", "The isomer shift is against Ir metal, from the density at the nucleus by a straight line that is fitted to the measured shifts of 7 sites. So few sites make the known error itself unsure, and five of them are complex ions, which we calculated in salts of our own choice."]}, "run_times": {"this_property": ["r²SCAN+rVV10 single point with electric field gradients (6 atoms, 2,700 k-points): 37 s on 16 vCPUs (Intel Xeon).", "r²SCAN+rVV10 single point with electric field gradients on a coarser k-mesh as a check (6 atoms, 1,260 k-points): 2.4 min on 4 vCPUs (Intel Xeon).", "r²SCAN+rVV10 single point (6 atoms, 600 k-points): 17 s on 16 vCPUs (AMD EPYC).", "Together these used 24 vCPU-minutes."]}}